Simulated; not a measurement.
{"formula": "Ag5ZnSb", "space_group": "P4/mmm", "property": "Mössbauer parameters", "of": {"nucleus": "121Sb"}, "method": {"name": "r²SCAN", "program": "dft", "known_error": "In our tests its isomer shifts missed 16 measured ones by 0.5 mm/s on average, and its quadrupole couplings missed 83 measured ones of various elements, three of them Sb's, by 10% in the median."}, "notes": ["The parameters are for atoms at rest. Velocities are for the γ ray of 37.13 keV. The coupling is eQVzz, for the ground level's tabulated quadrupole moment Q of −543 mb (Stone, IAEA, INDC(NDS)-0833, 2021).", "The isomer shift is against InSb, from the density at the nucleus by a straight line that is fitted to the measured shifts of 16 sites. In our tests that line put InSb itself at +0.47 mm/s, and not at zero. How well it ranks similar crystals hasn't been tested.", "Spin–orbit coupling is left out, which can move the gradients at and beside Sb. In our tests it moved some heavy elements' by next to nothing, and Bi's in Bi₂Se₃ by over half."], "values": {"sites": {"Sb": {"isomer_shift_mm_per_s": -1.4, "quadrupole_coupling_mm_per_s": -2.25, "Vzz_1e21_V_per_m2": 5.14, "asymmetry": 0, "Vzz_axis": "along c"}}}, "structure": {"cell": {"a": 4.062, "c": 8.164}, "sites": [["Ag", "1a", 0, 0, 0], ["Ag", "4i", 0, 0.5, 0.2453], ["Zn", "1c", 0.5, 0.5, 0], ["Sb", "1b", 0, 0, 0.5]], "relaxed_in": "r²SCAN", "starting_structure": "a calculated one from the Alexandria database"}, "ground_state": {"method": "r²SCAN", "program": "dft", "energy_above_hull_meV_per_atom": 118, "magnetic_order": "none"}, "notes_on_the_results": {"notes": ["By Löwdin's projections, Sb's valence shell holds 1.85 s and 3.81 p electrons, of which the p orbital along the axis of Vzz holds 1.27 electrons, and the two across it 1.27 each on average. These counts move charge from anions to cations, so they compare only between sites with like neighbours, and to about 0.03 electron. In our tests an imbalance of under 0.2 electron followed the gradient poorly. In a few test crystals an s electron was worth about −19 mm/s of shift, and a p electron +1."]}, "run_times": {"this_property": ["r²SCAN single point with electric field gradients (7 atoms, 2,744 k-points): 21 s on 16 vCPUs (Intel Xeon).", "r²SCAN single point with electric field gradients (7 atoms, 1,352 k-points): 42 s on 4 vCPUs (Intel Xeon).", "r²SCAN single point (7 atoms, 648 k-points): 41 s on 4 vCPUs (Intel Xeon).", "Together these used 11 vCPU-minutes."]}}